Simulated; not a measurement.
{"formula": "LiVO2", "space_group": "R-3m", "property": "relaxed structure and ground state", "method": {"name": "HSEsol", "program": "dft", "in_general": "The crystal is relaxed with density functional theory in a plane-wave PAW code, using HSEsol, a hybrid of PBEsol with a quarter of exact exchange at short range, with spin. DFT starts from a learned potential's guess (PET-MAD or PET-OMat) where that lies near the starting structure, and from the starting structure too where the guess goes far. A few collinear magnetic orders are tried wherever a moment survives, and the relaxation keeps the starting symmetry unless such an order lowers it. All this is at 0 K, for perfectly ordered crystals, without zero-point energy, spin–orbit coupling, a Hubbard U or long-range dispersion forces. Here r²SCAN relaxes each crystal first and searches its magnetic orders. HSEsol then relaxes it again on a coarser k-mesh, and its energy is corrected to the usual mesh by the change that r²SCAN shows between the two. In HSE06, where we tested it, that leaves an error of about 2 meV per atom in an insulator, and up to 20 in a metal. Where both functionals give a crystal no moments and a gap of over 0.15 eV, and r²SCAN shows that the coarser mesh displaces its structure, that is corrected in the same way.", "caveats": ["HSEsol keeps HSE06's screening length, which HSE06's authors chose partly by its agreement with 13 solids' measured band gaps, and this crystal may have been among them."]}, "structure": {"cell": {"a": 2.885, "c": 14.403}, "sites": [["Li", "3a", 0, 0, 0], ["V", "3b", 0, 0, 0.5], ["O", "6c", 0, 0, 0.2436]], "relaxed_in": "HSEsol", "starting_structure": "a calculated one from the Materials Project", "before_relaxation": {"space_group": "R-3m", "cell": {"a": 2.888, "c": 14.577}, "sites": [["Li", "3a", 0, 0, 0], ["V", "3b", 0, 0, 0.5], ["O", "6c", 0, 0, 0.2451]]}}, "values": {"volume_Å3_per_atom": 8.65, "density_g_per_cm3": 4.31, "formation_energy_eV_per_atom": -2.634, "band_gap_eV": 2.14, "least_direct_gap_eV": 2.82, "magnetic_order": "antiferromagnetic", "net_spin_moment_μB_per_formula_unit": 0.0, "largest_atomic_spin_moment_μB": 1.46}, "notes_on_the_results": {"notes": ["Relaxed LiVO₂: space group R-3m, 4 atoms in the primitive cell, 8.65 Å³ per atom, 4.31 g/cm³", "Neighbours: Li has 6 O at 2.11 Å [LiO₆ octahedron, angles 86 to 94°]. V has 6 O at 2.00 Å [VO₆ octahedron]. O has 3 V at 2.00 Å and 3 Li at 2.11 Å. The shortest Li–Li distance is 2.89 Å, V–V 2.89 Å and Li–V 2.92 Å.", "Formation energy: −2.634 eV per atom, from bcc Li (space group Im-3m), bcc V (space group Im-3m, ferromagnetic in the lowest state that our search found in HSEsol, unlike the real metal) and O₂ molecules.", "Magnetism: undecided, since the states that were compared may fill their orbitals differently. The results here are for the one that ends lowest, which is antiferromagnetic, with no net moment. That doubt is from r²SCAN's search. Spins are opposed in 2/3 of the V–V pairs at 2.89 Å. The spins form alternating (012) layers, 2.4 Å apart. The moments within atomic spheres, whose radii are about 0.4 of each atom's shortest bond and so grow with it, are V ±1.46 μB. r²SCAN searched the magnetic orders from ten collinear starts, and its best with opposed spins was then relaxed in HSEsol, as were parallel spins. In HSEsol it lies 72 meV per V below them.", "This order strains the crystal by up to 0.8% and shifts atoms by up to 0.02 Å, which is averaged out in the structure above. Before that averaging, V has 6 O (4 at 1.98 and 2 at 2.03 Å).", "r²SCAN had relaxed the crystal to 8.79 Å³ per atom.", "Band gap (HSEsol): 2.14 eV, indirect. The least direct gap is 2.82 eV. That is in the zone of the magnetic cell, which is twice as large as the crystal's primitive cell and folds its bands. On this structure r²SCAN's gap is 0.45 eV, and its least direct gap is 0.69 eV."]}, "run_times": {"this_calculation": ["r²SCAN single point, 18 runs: from 3 s (4 atoms, 400 k-points, spin-polarised, light settings) to 13 s (4 atoms, 1,600 k-points, spin-polarised) on 4 vCPUs (AMD EPYC), summing to 1.7 min.", "r²SCAN single point, 6 runs (spin-polarised): from 5 s (8 atoms, 560 k-points) to 27 s (16 atoms, 400 k-points, light settings) on 16 vCPUs, summing to 80 s.", "r²SCAN relaxation (4 atoms, 500 k-points, spin-polarised, 7 steps): 6 s on 4 vCPUs (AMD EPYC).", "r²SCAN relaxation (8 atoms, 250 k-points, spin-polarised, 8 steps): 9 s on 16 vCPUs (Intel Xeon).", "HSEsol single point, 4 runs (spin-polarised): from 12 s (4 atoms, 256 k-points) to 1.8 min (8 atoms, 128 k-points) on 16 vCPUs (AMD EPYC), summing to 3.0 min.", "PBEsol+U single point, 4 runs (spin-polarised): from 3 s (8 atoms, 45 k-points) to 3 s (4 atoms, 64 k-points) on 4 vCPUs (AMD EPYC), summing to 12 s.", "PBEsol+U search for the lowest filling of the orbitals, 2 runs (spin-polarised, light settings): 3 s (4 atoms, 64 k-points) and 9 s (8 atoms, 45 k-points) on 4 vCPUs (AMD EPYC).", "HSEsol relaxation, 2 runs (spin-polarised): 4.2 min (4 atoms, 256 k-points, 5 steps) and 13 min (8 atoms, 128 k-points, 6 steps) on 16 vCPUs (Intel Xeon).", "r²SCAN single point with band energies, 3 runs (8 atoms, 560 k-points, spin-polarised): from 7 s (bands at 37 k-points) to 21 s (bands at 477 k-points) on 16 vCPUs, summing to 38 s.", "HSEsol single point with band energies (8 atoms, 96 k-points, bands at 2 k-points, spin-polarised): 32 s on 16 vCPUs (AMD EPYC).", "Together these used 6.1 vCPU-hours."]}}